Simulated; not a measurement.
{"guest": "S", "face": "IrSi(011)", "about": "S on the face and between the atoms under it. That bears on whether it gathers at the face of a growing film of IrSi, or is buried in it. The face was cut from the crystal with a = 5.56, b = 3.29, c = 6.27 Å, with Si outermost.", "coverage": "1 S atom in the cell, or 1.3 on each nm²", "method": "Plane-wave PAW DFT in VASP 6.6.1, with its usual datasets at 450 eV. rev-vdW-DF2 made the structures, from the proposals of the learned potential PET-MAD. RPBE, BEEF-vdW and r²SCAN+rVV10 are single points on those, with all lengths scaled to each one's own lattice. The face is an ideal one, in a small cell with no other defect, and energies are electronic unless they say otherwise. The slab is Ir32Si32, 10.3 Å thick with its lowest 20 atoms held, in a cell of 0.79 nm² by 24.1 Å. Its k-mesh is 3×3 for structures and 4×4 shifted for energies, which are extrapolated from a Gaussian smearing of 0.2 eV, and have a dipole correction. The slab's runs have no spin, and each state was tested for a magnet from one start in rev-vdW-DF2. Against rev-vdW-DF2's, lengths are +0.6% in RPBE, +0.3% in BEEF-vdW, -0.5% in r²SCAN+rVV10. A depth is measured from the surface that a ball of radius 4 Å traces as it rolls over the film's nuclei. An atom is on the face where that is negative, shallow down to 2.15 Å, and deep from there to 4.3 Å.", "search": "PET-MAD relaxed 224 starts of the atom, on the face and under it, and found 16 minima that leave the other atoms on their sites. DFT relaxed the lowest few of each zone. A zone's state is the lowest that ended there. Any structure in which whole planes of the film had slid was set aside, even if lower, since these values are for the unfaulted film. PET-MAD then tried 96 bands between near minima, and 48 pushes of the atom. A top is the highest saddle that DFT converged on the lowest route that was found between two states, and was followed down on both sides. A route may begin at any site on the face whose depth is less than −0.8 Å, since moves along the face are taken to be easier. A lower state or route may exist, and a hop this near the face needn't have the bulk's barrier. Last, as a test, each buried state with a film atom over 0.6 Å off its clean site was shaken at random, by about 0.08 Å an atom, and relaxed again. One such shake can miss an unstable state.", "known_errors": ["Our check against measurements, mostly quoted ones, had only lone atoms in pure metals, with no halogen and only two on a lattice site. It added the interstitials' zero-point energies. For the deepest H's energy against the enthalpy of solution in the bulk, in 14 cases (H), rev-vdW-DF2 was off by a mean 0.11 eV (24% of their mean size), and by 21% in the changes between them, which met our mark. The first figure is 42% in RPBE, 52% in BEEF-vdW and 23% in r²SCAN+rVV10. For the face's state against the deepest, beside the enthalpy of segregation, in 15 cases (C, S, Si and H), rev-vdW-DF2 was off by a mean 0.29 eV (23% of their mean size), and by 56% in the changes between them, which missed our mark. The first figure is 25% in RPBE, 25% in BEEF-vdW and 30% in r²SCAN+rVV10. Those on a lattice site were off by 0.70 eV (50%) and 0.75 eV (79%), against measurements that we had marked beforehand as weak.", "For the barriers against measured ones, most of which are of diffusion in the bulk and were set beside the inner hop's, in 15 cases (C, H, N and O), rev-vdW-DF2 was off by a mean 0.24 eV (18% of their mean size), and by 34% in the changes between them, which missed our mark. The first figure is 17% in RPBE, 19% in BEEF-vdW and 19% in r²SCAN+rVV10.", "In random samples, the differences between a case's states and tops moved by a mean 0.01 eV (1% of their mean size) and at most 0.10 eV, in 174 cases, with two more k-points each way in rev-vdW-DF2. Lone atoms' formation energies then moved by a mean 0.01 eV (1% of their mean size) and at most 0.14 eV, in 171 cases. The Bader charges' grid wasn't tested.", "Our DFT code, a second code with its own datasets, differed on the energies between states and tops by a mean 0.02 eV (1% of their mean size) and at most 0.14 eV, in 122 cases, and in r²SCAN+rVV10 by a mean 0.02 eV (1% of their mean size) and at most 0.15 eV, in 122 cases. It didn't repeat the formation energies.", "On lattice sites, a larger slab moved those differences in rev-vdW-DF2 by a mean 0.11 eV (13% of their mean size) and at most 0.53 eV, in 18 cases, and the formation energies by a mean 0.09 eV (5% of their mean size) and at most 0.59 eV, in 20 cases.", "Between the atoms, a larger slab moved those differences in rev-vdW-DF2 by a mean 0.08 eV (4% of their mean size) and at most 0.37 eV, in 9 cases, and the formation energies by a mean 0.05 eV (4% of their mean size) and at most 0.20 eV, in 9 cases.", "With three times the starts, on the same potential, 1 of 119 states and 1 of 15 tops were new or over 0.05 eV lower."], "states": {"on the face": {"formation_energy_eV": {"from": "H2S less H2, in the gas", "rev-vdW-DF2": -1.27, "RPBE": -0.72, "BEEF-vdW": -1.06, "r²SCAN+rVV10": -1.27, "range": "0.55 eV, 51% of their mean size", "signs": "agree"}, "in_rev-vdW-DF2": {"depth_Å": -1.99, "height_over_the_clean_face's_outermost_atoms_Å": 1.15, "nearest_neighbours_Å": {"Si": [2.18], "Ir": [2.42, 2.46]}, "bader_charge_e": -0.69, "largest_move_of_a_film_atom_Å": 0.34, "strain_energy_of_the_film_without_its_guests_on_the_structures_mesh_eV": 0.4, "wavenumbers_cm-1": "213 231 342", "it_and_its_neighbours_Å": "S 0.00 0.00 1.15; Si 1.40 1.40 0.25; Ir -1.02 0.82 -0.88; Ir 1.34 -1.13 -0.57"}}, "shallow": {"formation_energy_eV": {"from": "H2S less H2, in the gas", "rev-vdW-DF2": 2.54, "RPBE": 3.08, "BEEF-vdW": 2.87, "r²SCAN+rVV10": 2.81, "range": "0.54 eV, 19% of their mean size", "signs": "agree"}, "energy_over_that_on_the_face_eV": {"rev-vdW-DF2": 3.81, "RPBE": 3.8, "BEEF-vdW": 3.93, "r²SCAN+rVV10": 4.09, "range": "0.29 eV, 7% of their mean size", "signs": "agree"}, "in_rev-vdW-DF2": {"depth_Å": 2.06, "height_over_the_clean_face's_outermost_atoms_Å": -2.31, "nearest_neighbours_Å": {"Si": [2.09], "Ir": [2.22, 2.24, 2.28]}, "bader_charge_e": -0.66, "largest_move_of_a_film_atom_Å": 0.84, "strain_energy_of_the_film_without_its_guests_on_the_structures_mesh_eV": 3.14, "wavenumbers_cm-1": "369 419 438", "it_and_its_neighbours_Å": "S 0.00 0.00 -2.31; Si -1.34 -1.60 -2.37; Ir 0.51 0.18 -0.15; Ir 1.75 -0.79 -3.45; Ir -0.97 1.33 -3.88"}}, "deep": {"formation_energy_eV": {"from": "H2S less H2, in the gas", "rev-vdW-DF2": 2.46, "RPBE": 2.95, "BEEF-vdW": 2.79, "r²SCAN+rVV10": 2.72, "range": "0.49 eV, 18% of their mean size", "signs": "agree"}, "energy_over_that_on_the_face_eV": {"rev-vdW-DF2": 3.73, "RPBE": 3.68, "BEEF-vdW": 3.84, "r²SCAN+rVV10": 3.99, "range": "0.31 eV, 8% of their mean size", "signs": "agree"}, "in_rev-vdW-DF2": {"depth_Å": 3.66, "height_over_the_clean_face's_outermost_atoms_Å": -4.39, "nearest_neighbours_Å": {"Si": [2.09], "Ir": [2.22, 2.24, 2.24]}, "bader_charge_e": -0.63, "largest_move_of_a_film_atom_Å": 1.05, "strain_energy_of_the_film_without_its_guests_on_the_structures_mesh_eV": 3.07, "wavenumbers_cm-1": "376 422 440", "it_and_its_neighbours_Å": "S 0.00 0.00 -4.39; Si -1.15 -1.74 -4.46; Ir -1.07 1.60 -3.27; Ir 1.73 -0.53 -3.07; Ir 0.07 0.67 -6.52"}}}, "barriers": {"rates": "By transition-state theory for one atom, at kT/h over the highest in free energy of the top and the two states, with no tunnelling or count of equivalent paths. Only that atom vibrates, harmonically and as in rev-vdW-DF2, with modes under 50 cm⁻¹ raised to that. At a top it has the two modes across its own motion.", "°C": [200, 300, 400], "from the face to the shallow state": {"route": "PET-MAD's route has 2 saddles, of which DFT tried the highest 1. DFT tried the tops of 3 routes.", "inward": {"barrier_eV": {"rev-vdW-DF2": 4.24, "RPBE": 4.28, "BEEF-vdW": 4.33, "r²SCAN+rVV10": 4.71, "range": "0.47 eV, 11% of their mean size"}, "rev-vdW-DF2_zero_point_change_to_the_top_eV": -0.01, "rev-vdW-DF2_prefactor_at_300_°C_per_s": "3.9e+12", "log10_rate_constant_per_s": {"rev-vdW-DF2": [-32.5, -24.6, -19.1], "RPBE": [-33.0, -25.0, -19.4], "BEEF-vdW": [-33.4, -25.4, -19.7], "r²SCAN+rVV10": [-37.5, -28.7, -22.6], "range": [5.0, 4.1, 3.5]}}, "outward": {"barrier_eV": {"rev-vdW-DF2": 0.43, "RPBE": 0.48, "BEEF-vdW": 0.4, "r²SCAN+rVV10": 0.62, "range": "0.22 eV, 46% of their mean size"}, "rev-vdW-DF2_zero_point_change_to_the_top_eV": -0.03, "rev-vdW-DF2_prefactor_at_300_°C_per_s": "9.8e+12", "log10_rate_constant_per_s": {"rev-vdW-DF2": [8.7, 9.5, 10.0], "RPBE": [8.2, 9.1, 9.7], "BEEF-vdW": [9.1, 9.8, 10.3], "r²SCAN+rVV10": [6.7, 7.8, 8.6], "range": [2.4, 2.0, 1.7]}}, "top_in_rev-vdW-DF2": {"depth_Å": 1.46, "height_over_the_clean_face's_outermost_atoms_Å": -1.62, "nearest_neighbours_Å": {"Si": [2.19, 2.3], "Ir": [2.24, 2.42]}, "bader_charge_e": -0.87, "largest_move_of_a_film_atom_Å": 1.45, "strain_energy_of_the_film_without_its_guests_on_the_structures_mesh_eV": 3.37, "wavenumbers_cm-1": "315 350", "it_and_its_neighbours_Å": "S 0.00 0.00 -1.62; Si -0.89 2.00 -1.74; Ir 0.35 -0.45 0.55; Si -1.27 -1.73 -2.47; Ir 1.23 -1.08 -3.41"}, "minima_on_its_two_sides_in_rev-vdW-DF2": {"outer": {"is": "with one of the film's atoms moved by over 1.5 Å", "depth_Å": 0.57, "eV_against_the_top_on_the_structures_mesh": -0.68}, "inner": {"is": "shallow", "depth_Å": 2.07, "eV_against_the_top_on_the_structures_mesh": -0.42}}}, "from the shallow state to the deep state": {"route": "PET-MAD's route has 2 saddles, of which DFT tried the highest 1. DFT tried the tops of 2 routes.", "inward": {"barrier_eV": {"rev-vdW-DF2": 1.24, "RPBE": 1.29, "BEEF-vdW": 1.29, "r²SCAN+rVV10": 1.49, "range": "0.25 eV, 19% of their mean size"}, "rev-vdW-DF2_zero_point_change_to_the_top_eV": -0.04, "rev-vdW-DF2_prefactor_at_300_°C_per_s": "1.2e+13", "log10_rate_constant_per_s": {"rev-vdW-DF2": [0.2, 2.5, 4.1], "RPBE": [-0.3, 2.1, 3.8], "BEEF-vdW": [-0.4, 2.0, 3.7], "r²SCAN+rVV10": [-2.5, 0.3, 2.2], "range": [2.7, 2.2, 1.9]}}, "outward": {"barrier_eV": {"rev-vdW-DF2": 1.32, "RPBE": 1.41, "BEEF-vdW": 1.38, "r²SCAN+rVV10": 1.58, "range": "0.26 eV, 18% of their mean size"}, "rev-vdW-DF2_zero_point_change_to_the_top_eV": -0.04, "rev-vdW-DF2_prefactor_at_300_°C_per_s": "1.2e+13", "log10_rate_constant_per_s": {"rev-vdW-DF2": [-0.6, 1.8, 3.6], "RPBE": [-1.6, 1.0, 2.9], "BEEF-vdW": [-1.2, 1.3, 3.1], "r²SCAN+rVV10": [-3.4, -0.5, 1.6], "range": [2.8, 2.3, 2.0]}}, "top_in_rev-vdW-DF2": {"depth_Å": 2.44, "height_over_the_clean_face's_outermost_atoms_Å": -3.31, "nearest_neighbours_Å": {"Ir": [2.24, 2.31, 2.56], "Si": [2.28, 2.35]}, "bader_charge_e": -0.69, "largest_move_of_a_film_atom_Å": 0.82, "strain_energy_of_the_film_without_its_guests_on_the_structures_mesh_eV": 3.11, "wavenumbers_cm-1": "193 444", "it_and_its_neighbours_Å": "S 0.00 0.00 -3.31; Ir -1.81 1.31 -3.44; Si 1.37 1.36 -4.53; Ir 1.78 -1.47 -3.23; Si -1.15 -1.80 -2.35; Ir 0.25 -0.41 -0.80"}, "minima_on_its_two_sides_in_rev-vdW-DF2": {"outer": {"is": "shallow", "depth_Å": 2.06, "eV_against_the_top_on_the_structures_mesh": -1.23}, "inner": {"is": "deep", "depth_Å": 3.48, "eV_against_the_top_on_the_structures_mesh": -1.33}}}}, "doubts": ["Some of these results are doubtful; see the notes after them."], "notes_on_the_results": {"doubts": ["The shallow state isn't the lowest that was found. A structure with one of the film's atoms moved by over 1.5 Å lies 1.47 eV lower, in rev-vdW-DF2 on the structures' mesh, and such structures weren't sought for themselves.", "The deep state has a whole plane of the film shifted sideways by 0.4 Å, so its energy may depend on the slab's size.", "The top before the shallow state has a whole plane of the film shifted sideways by 0.4 Å, so its energy may depend on the slab's size.", "The top before the shallow state may be too high, as another route couldn't be settled in DFT. Its proposed saddle didn't converge.", "The top before the deep state has a whole plane of the film shifted sideways by 0.4 Å, so its energy may depend on the slab's size."]}, "run_times": ["rev-vdW-DF2 single points on a crystal at several volumes in VASP (8 atoms): 931 s on 16 vCPUs (AMD EPYC).", "RPBE single points on a crystal at several volumes in VASP (8 atoms): 225 s on 16 vCPUs (AMD EPYC).", "BEEF-vdW single points on a crystal at several volumes in VASP (8 atoms): 875 s on 16 vCPUs (AMD EPYC).", "r²SCAN+rVV10 single points on a crystal at several volumes in VASP (8 atoms): 589 s on 16 vCPUs (AMD EPYC).", "a search with the learned potential PET-MAD, 6 runs (64 to 65 atoms): 21 to 6,387 s each on 16 vCPUs (AMD EPYC, Intel Xeon).", "rev-vdW-DF2 relaxation of a slab in VASP, with the learned potential PET-MAD choosing the steps, 15 runs (64 to 65 atoms): 381 to 2,169 s each on 16 vCPUs (AMD EPYC, Intel Xeon).", "rev-vdW-DF2 single point on a slab in VASP, with Bader's charges by critic2, 8 runs (64 to 65 atoms): 427 to 665 s each on 16 vCPUs (AMD EPYC, Intel Xeon).", "RPBE, BEEF-vdW and r²SCAN+rVV10 single points on a slab in VASP, 6 runs (64 to 65 atoms): 1,729 to 3,226 s each on 16 vCPUs (AMD EPYC, Intel Xeon).", "rev-vdW-DF2 test for spin in VASP (64 atoms): 1,241 s on 16 vCPUs (AMD EPYC).", "rev-vdW-DF2 test for spin, force constants of a guest, and single point without it in VASP, 5 runs (65 atoms): 2,040 to 3,207 s each on 16 vCPUs (AMD EPYC, Intel Xeon).", "rev-vdW-DF2 search for a saddle in VASP, with the learned potential PET-MAD choosing the steps, 5 runs (65 atoms): 1,291 to 2,710 s each on 16 vCPUs (AMD EPYC).", "rev-vdW-DF2 relaxations from a saddle's two sides in VASP, with the learned potential PET-MAD choosing the steps, 2 runs (65 atoms): 3,049 to 3,889 s each on 16 vCPUs (Intel Xeon).", "rev-vdW-DF2 relaxation of a molecule, and its single points in four functionals, in VASP, 2 runs (2 to 3 atoms): 132 to 206 s each on 16 vCPUs (AMD EPYC)."]}